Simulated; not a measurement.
{"formula": "TiVB4", "space_group": "P6/mmm", "property": "optical response and colour of a metal", "method": {"name": "r²SCAN", "program": "dft", "known_error": "In our tests on 21 metals, its reflectance near 633 nm missed the measured one by 4 percentage points in the median, but by 19 to 28 in copper, TiN and AuAl₂, and in an earlier test by 38 in VN."}, "notes": ["The spectrum is that of independent particles, without local fields or spin–orbit coupling. The free electrons' damping isn't calculated, but taken as 0.1 eV. The transitions between bands are smeared by 0.1 eV, and their lifetimes, which would smooth peaks and dips, are left out.", "A reflectance is a flat surface's at normal incidence, and the colour is that of its mirror reflection in daylight. They and ε are means over polarisations. The film is free-standing and has that mean ε, and the sunlight is AM1.5G. The sphere is far smaller than the wavelength, and a value for a range is a mean over photon energy.", "The lowest plasmon is taken as the first energy at which ε₁ rises through zero with an ε₂ under 2, or under 5 if that zero is sharp."], "values": {"unscreened_plasma_energy_of_free_electrons_eV": 5.67, "least_unscreened_plasma_energy_over_polarisations_eV": 5.4, "polarisation_of_plasmon_and_onset": "none, as they are those of the mean ε", "lowest_plasmon_eV": null, "interband_onset_eV": null, "reflectance_percent": {"450 nm": 51, "550 nm": 52, "633 nm": 51, "650 nm": 51}, "permittivity_at_633_nm": {"ε1": 1.5, "ε2": 18}, "interband_ε2": {"0.5 eV": 25, "0.75 eV": 27, "1 eV": 33, "1.25 eV": 32, "1.5 eV": 24, "2 eV": 18, "3 eV": 14, "5 eV": 8.6}, "colour_CIELAB": {"L*": 77, "a*": -1, "b*": 1, "C*": 1}, "sunlight_absorbed_by_an_opaque_piece_percent": 41, "daylight_through_a_10_nm_film_percent": 24, "width_of_hyperbolic_range_eV": 0.0, "absorption_of_a_small_sphere_in_water_um2_per_um3": {"400 to 700 nm": 15, "700 to 1350 nm": 5.6}, "mean_interband_ε2_from_800_to_2500_nm": 30}, "structure": {"cell": {"a": 3.004, "c": 6.238}, "sites": [["Ti", "1a", 0, 0, 0], ["V", "1b", 0, 0, 0.5], ["B", "4h", "1/3", "2/3", 0.2568]], "relaxed_in": "r²SCAN", "starting_structure": "a calculated one from the Materials Project"}, "ground_state": {"method": "r²SCAN", "program": "dft", "energy_above_hull_meV_per_atom": 4, "magnetic_order": "none"}, "notes_on_the_results": {"notes": ["The free electrons' plasma energy is 5.67 eV (5.8 across c and 5.4 along c). The mean ε₁ first rises through zero at 1.86 eV, but with an ε₂ of 17 that is too damped to count as a plasmon. The mean ε has no plasmon up to 24 eV.", "Up to 8 eV, the mean ε₂ of the transitions between bands has a local peak of 34 at 1.0 eV. It is already over 1 at 0.3 eV, the lowest energy that is looked at, so no onset is given.", "At 633 nm, by axis, ε is 2.8 + 17i across c and −1.1 + 21i along c. Depending on the polarisation, it reflects 48% across c and 56% along c, a contrast of 7 points by the unrounded values.", "The absorption of a small sphere of it in water has no strong, clear peak between 0.5 and 5 eV, but rises to 52 μm² per μm³ by 5 eV. The sphere's plasmon needs ε₁ near −3.5 and a small ε₂.", "From 4.90 eV to 6.03 eV, ε₁ is negative for one polarisation and positive for another, and that is the widest of several such stretches. But to count as hyperbolic it has to be larger in size than ε₂ in both, and no such range is 0.05 eV wide. Within that stretch it comes nearest at 5.24 eV, where ε is 1.5 + 6.6i across c and −2.0 + 10i along c."]}, "run_times": {"this_property": ["r²SCAN single point with independent-particle optics (6 atoms, 1,372 k-points, 50 bands, k·p interpolation between the k-points): 27 s on 4 vCPUs (AMD EPYC)."]}}